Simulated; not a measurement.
{"formula": "La2MnRh3Ge4", "space_group": "P-4m2", "property": "Bader charges", "method": {"name": "r²SCAN, with Bader's analysis of the density", "program": "our DFT code", "known_error": "In our tests on over 100 crystals, our DFT code's and VASP's mean charges of an element differed by 0.01 e in the median, and by about 0.3 e at most, in perchlorates, where our DFT code's match a calculation with all the electrons."}, "notes": ["Sites are numbered by element in the order of the structure's list, and are given only where an element's atoms differ by 0.05 e or more.", "A Bader charge is not an oxidation state: in a salt it's usually smaller, and in an alloy it also counts how the atoms share the space.", "Our own script averages the atoms' charges, and gives any maximum of the density on a bond between two like atoms of a non-metal or metalloid to those atoms.", "Electrons between the atoms, as in an electride, count as an atom's unless the density has a maximum there.", "The remaining notes are on the crystal's structure and ground state.", "r²SCAN can give a metal moments that are too large, or that the real one lacks, and can choose the wrong order."], "caution": "The crystal's structure or ground state is in some doubt; see the notes after the results.", "values": {"mean_charges_e": {"La": 1.58, "Mn": 0.55, "Rh": -0.91, "Ge": -0.24}, "charges_of_unlike_sites_e": {"Rh1": -0.82, "Rh2": -0.96, "Ge1": 0.06, "Ge2": 0.07, "Ge3": -0.55}, "mean_basin_volumes_Å3": {"La": 21.1, "Mn": 14.1, "Rh": 20.5, "Ge": 17.9}}, "structure": {"cell": {"a": 4.281, "c": 10.34}, "sites": [["La", "2g", 0, 0.5, 0.2575], ["Mn", "1a", 0, 0, 0], ["Rh", "1b", 0.5, 0.5, 0], ["Rh", "2g", 0, 0.5, 0.6213], ["Ge", "1c", 0.5, 0.5, 0.5], ["Ge", "1d", 0, 0, 0.5], ["Ge", "2g", 0, 0.5, 0.8632]], "relaxed_in": "r²SCAN", "starting_structure": "a calculated one from the Alexandria database"}, "ground_state": {"method": "r²SCAN", "program": "our DFT code", "energy_above_hull_meV_per_atom": 49, "magnetic_order": "antiferromagnetic"}, "repeats": [{"of": "Bader's analysis", "report": ["VASP has no result, since this run didn't finish."]}], "notes_on_the_results": {"notes": ["The remaining notes are on the crystal's structure and ground state.", "Another structure of this formula, one built by analogy with a form of La₂Rh₃IrGe₄, in space group P-4m2 too but with its atoms arranged differently, lies 45 meV per atom below the crystal.", "In its magnetic order, a distortion shifts atoms by up to 0.01 Å, which is averaged out in the structure that is given."]}, "run_times": {"this_property": ["Our DFT code, r²SCAN single point with Bader charges (20 atoms, 256 k-points, spin-polarised): 1.8 min on 16 vCPUs (Intel Xeon)."]}}